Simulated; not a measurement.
{"guest": "H", "face": "Rh(100)", "about": "H on the face and between the atoms under it. That bears on whether it gathers at the face of a growing film of Rh, or is buried in it.", "coverage": "1 H atom in the cell, or 1.7 on each nm²", "method": "Plane-wave PAW DFT in VASP 6.6.1, with its usual datasets at 450 eV. rev-vdW-DF2 made the structures, from the proposals of the learned potential PET-MAD. RPBE, BEEF-vdW and r²SCAN+rVV10 are single points on those, with all lengths scaled to each one's own lattice. The face is an ideal one, in a small cell with no other defect, and energies are electronic unless they say otherwise. The slab is Rh48, 9.4 Å thick with its lowest 16 atoms held, in a cell of 0.58 nm² by 23 Å. Its k-mesh is 3×3 for structures and 5×5 for energies, which are extrapolated from a Gaussian smearing of 0.2 eV, and have a dipole correction. The slab's runs have no spin, and each state was tested for a magnet from one start in rev-vdW-DF2. Against rev-vdW-DF2's, lengths are +1.2% in RPBE, +1.2% in BEEF-vdW, -0.3% in r²SCAN+rVV10. A depth is measured from the surface that a ball of radius 4 Å traces as it rolls over the film's nuclei. An atom is on the face where that is negative, shallow down to 2.15 Å, and deep from there to 4.3 Å.", "search": "PET-MAD relaxed 84 starts of the atom, on the face and under it, and found 8 minima that leave the other atoms on their sites. DFT relaxed the lowest few of each zone. A zone's state is the lowest that ended there. Any structure in which whole planes of the film had slid was set aside, even if lower, since these values are for the unfaulted film. PET-MAD then tried 8 bands between near minima, and 48 pushes of the atom. A top is the highest saddle that DFT converged on the lowest route that was found between two states, and was followed down on both sides. A route may begin at any site on the face whose depth is less than −0.8 Å, since moves along the face are taken to be easier. A lower state or route may exist, and a hop this near the face needn't have the bulk's barrier.", "known_errors": ["Our check against measurements, mostly quoted ones, had only lone atoms in pure metals, with no halogen and only two on a lattice site. It added the interstitials' zero-point energies. For the deepest H's energy against the enthalpy of solution in the bulk, in 14 cases (H), rev-vdW-DF2 was off by a mean 0.11 eV (24% of their mean size), and by 21% in the changes between them, which met our mark. The first figure is 42% in RPBE, 52% in BEEF-vdW and 23% in r²SCAN+rVV10. For the face's state against the deepest, beside the enthalpy of segregation, in 15 cases (C, S, Si and H), rev-vdW-DF2 was off by a mean 0.29 eV (23% of their mean size), and by 56% in the changes between them, which missed our mark. The first figure is 25% in RPBE, 25% in BEEF-vdW and 30% in r²SCAN+rVV10. Those on a lattice site were off by 0.70 eV (50%) and 0.75 eV (79%), against measurements that we had marked beforehand as weak.", "For the barriers against measured ones, most of which are of diffusion in the bulk and were set beside the inner hop's, in 15 cases (C, H, N and O), rev-vdW-DF2 was off by a mean 0.24 eV (18% of their mean size), and by 34% in the changes between them, which missed our mark. The first figure is 17% in RPBE, 19% in BEEF-vdW and 19% in r²SCAN+rVV10.", "In random samples, the differences between a case's states and tops moved by a mean 0.01 eV (1% of their mean size) and at most 0.10 eV, in 174 cases, with two more k-points each way in rev-vdW-DF2. Lone atoms' formation energies then moved by a mean 0.01 eV (1% of their mean size) and at most 0.14 eV, in 171 cases. The Bader charges' grid wasn't tested.", "Our DFT code, a second code with its own datasets, differed on the energies between states and tops by a mean 0.02 eV (1% of their mean size) and at most 0.14 eV, in 122 cases, and in r²SCAN+rVV10 by a mean 0.02 eV (1% of their mean size) and at most 0.15 eV, in 122 cases. It didn't repeat the formation energies.", "On lattice sites, a larger slab moved those differences in rev-vdW-DF2 by a mean 0.11 eV (13% of their mean size) and at most 0.53 eV, in 18 cases, and the formation energies by a mean 0.09 eV (5% of their mean size) and at most 0.59 eV, in 20 cases.", "Between the atoms, a larger slab moved those differences in rev-vdW-DF2 by a mean 0.08 eV (4% of their mean size) and at most 0.37 eV, in 9 cases, and the formation energies by a mean 0.05 eV (4% of their mean size) and at most 0.20 eV, in 9 cases.", "With three times the starts, on the same potential, 1 of 119 states and 1 of 15 tops were new or over 0.05 eV lower."], "states": {"on the face": {"formation_energy_eV": {"from": "½ H2, in the gas", "rev-vdW-DF2": -0.52, "RPBE": -0.37, "BEEF-vdW": -0.31, "r²SCAN+rVV10": -0.64, "range": "0.33 eV, 72% of their mean size", "signs": "agree"}, "in_rev-vdW-DF2": {"depth_Å": -1.35, "height_over_the_clean_face's_outermost_atoms_Å": 1.16, "nearest_neighbours_Å": {"Rh": [1.77, 1.77]}, "bader_charge_e": -0.14, "largest_move_of_a_film_atom_Å": 0.03, "strain_energy_of_the_film_without_its_guests_on_the_structures_mesh_eV": 0.01, "wavenumbers_cm-1": "289 980 1291", "it_and_its_neighbours_Å": "H 0.00 0.00 1.16; Rh -0.96 -0.95 0.03; Rh 0.95 0.96 0.03"}}, "shallow": {"formation_energy_eV": {"from": "½ H2, in the gas", "rev-vdW-DF2": 0.37, "RPBE": 0.44, "BEEF-vdW": 0.49, "r²SCAN+rVV10": 0.31, "range": "0.18 eV, 45% of their mean size", "signs": "agree"}, "energy_over_that_on_the_face_eV": {"rev-vdW-DF2": 0.9, "RPBE": 0.8, "BEEF-vdW": 0.79, "r²SCAN+rVV10": 0.95, "range": "0.16 eV, 19% of their mean size", "signs": "agree"}, "in_rev-vdW-DF2": {"depth_Å": 1.64, "height_over_the_clean_face's_outermost_atoms_Å": -1.7, "nearest_neighbours_Å": {"Rh": [1.79, 1.94, 1.95, 1.95, 1.95, 2.05]}, "bader_charge_e": -0.04, "largest_move_of_a_film_atom_Å": 0.09, "strain_energy_of_the_film_without_its_guests_on_the_structures_mesh_eV": 0.11, "wavenumbers_cm-1": "650 654 655", "it_and_its_neighbours_Å": "H 0.00 0.00 -1.70; Rh 0.00 0.00 0.09; Rh -1.94 0.00 -1.82; Rh 0.00 1.94 -1.82; Rh 0.00 -1.94 -1.82; Rh 1.94 0.00 -1.82; Rh 0.00 0.00 -3.75"}}, "deep": {"formation_energy_eV": {"from": "½ H2, in the gas", "rev-vdW-DF2": 0.29, "RPBE": 0.36, "BEEF-vdW": 0.44, "r²SCAN+rVV10": 0.24, "range": "0.20 eV, 60% of their mean size", "signs": "agree"}, "energy_over_that_on_the_face_eV": {"rev-vdW-DF2": 0.82, "RPBE": 0.73, "BEEF-vdW": 0.75, "r²SCAN+rVV10": 0.88, "range": "0.15 eV, 19% of their mean size", "signs": "agree"}, "in_rev-vdW-DF2": {"depth_Å": 3.34, "height_over_the_clean_face's_outermost_atoms_Å": -3.75, "nearest_neighbours_Å": {"Rh": [1.93, 1.94, 1.94, 1.94, 1.94, 1.98]}, "bader_charge_e": -0.06, "largest_move_of_a_film_atom_Å": 0.06, "strain_energy_of_the_film_without_its_guests_on_the_structures_mesh_eV": 0.09, "wavenumbers_cm-1": "597 627 635", "it_and_its_neighbours_Å": "H 0.00 0.00 -3.75; Rh 0.00 0.00 -5.69; Rh -1.94 0.00 -3.72; Rh 0.00 -1.94 -3.72; Rh 0.00 1.94 -3.72; Rh 1.94 0.00 -3.72; Rh 0.00 0.00 -1.77"}}}, "barriers": {"rates": "By transition-state theory for one atom, at kT/h over the highest in free energy of the top and the two states, with no tunnelling or count of equivalent paths. Only that atom vibrates, harmonically and as in rev-vdW-DF2, with modes under 50 cm⁻¹ raised to that. At a top it has the two modes across its own motion.", "°C": [200, 300, 400], "from the face to the shallow state": {"route": "PET-MAD had no route, so DFT searched from the straight line between the buried state and a near site on the face.", "inward": {"barrier_eV": {"rev-vdW-DF2": 1.19, "RPBE": 1.07, "BEEF-vdW": 1.06, "r²SCAN+rVV10": 1.24, "range": "0.18 eV, 16% of their mean size"}, "rev-vdW-DF2_zero_point_change_to_the_top_eV": 0.02, "rev-vdW-DF2_prefactor_at_300_°C_per_s": "5.8e+12", "log10_rate_constant_per_s": {"rev-vdW-DF2": [-0.1, 2.2, 3.8], "RPBE": [1.1, 3.2, 4.6], "BEEF-vdW": [1.3, 3.3, 4.7], "r²SCAN+rVV10": [-0.6, 1.7, 3.4], "range": [1.9, 1.6, 1.3]}}, "outward": {"barrier_eV": {"rev-vdW-DF2": 0.29, "RPBE": 0.27, "BEEF-vdW": 0.26, "r²SCAN+rVV10": 0.28, "range": "0.03 eV, 11% of their mean size"}, "rev-vdW-DF2_zero_point_change_to_the_top_eV": 0.06, "rev-vdW-DF2_prefactor_at_300_°C_per_s": "6.7e+12", "log10_rate_constant_per_s": {"rev-vdW-DF2": [9.1, 9.8, 10.2], "RPBE": [9.4, 10.0, 10.4], "BEEF-vdW": [9.4, 10.0, 10.5], "r²SCAN+rVV10": [9.2, 9.8, 10.3], "range": [0.3, 0.2, 0.3]}}, "top_in_rev-vdW-DF2": {"depth_Å": 0.91, "height_over_the_clean_face's_outermost_atoms_Å": -1.03, "nearest_neighbours_Å": {"Rh": [1.63, 1.74, 1.74]}, "bader_charge_e": -0.07, "largest_move_of_a_film_atom_Å": 0.34, "strain_energy_of_the_film_without_its_guests_on_the_structures_mesh_eV": 0.46, "wavenumbers_cm-1": "1222 1631", "it_and_its_neighbours_Å": "H 0.00 0.00 -1.03; Rh 0.69 -0.69 0.27; Rh -1.43 -0.57 -1.85; Rh 0.57 1.43 -1.85"}, "minima_on_its_two_sides_in_rev-vdW-DF2": {"outer": {"is": "shallow", "depth_Å": 0.44, "eV_against_the_top_on_the_structures_mesh": -0.14}, "inner": {"is": "shallow", "depth_Å": 1.62, "eV_against_the_top_on_the_structures_mesh": -0.27}}}, "from the shallow state to the deep state": {"route": "PET-MAD's route has 2 saddles, of which DFT tried the highest 2.", "inward": {"barrier_eV": {"rev-vdW-DF2": 0.38, "RPBE": 0.36, "BEEF-vdW": 0.36, "r²SCAN+rVV10": 0.38, "range": "0.02 eV, 5% of their mean size"}, "rev-vdW-DF2_zero_point_change_to_the_top_eV": 0.07, "rev-vdW-DF2_prefactor_at_300_°C_per_s": "6.5e+12", "log10_rate_constant_per_s": {"rev-vdW-DF2": [7.9, 8.8, 9.4], "RPBE": [8.2, 9.0, 9.6], "BEEF-vdW": [8.2, 9.0, 9.5], "r²SCAN+rVV10": [7.9, 8.8, 9.4], "range": [0.3, 0.2, 0.2]}}, "outward": {"barrier_eV": {"rev-vdW-DF2": 0.46, "RPBE": 0.43, "BEEF-vdW": 0.41, "r²SCAN+rVV10": 0.46, "range": "0.05 eV, 11% of their mean size"}, "rev-vdW-DF2_zero_point_change_to_the_top_eV": 0.08, "rev-vdW-DF2_prefactor_at_300_°C_per_s": "6.1e+12", "log10_rate_constant_per_s": {"rev-vdW-DF2": [7.0, 8.0, 8.7], "RPBE": [7.3, 8.3, 9.0], "BEEF-vdW": [7.6, 8.5, 9.1], "r²SCAN+rVV10": [7.0, 8.0, 8.7], "range": [0.6, 0.5, 0.4]}}, "top_in_rev-vdW-DF2": {"depth_Å": 2.19, "height_over_the_clean_face's_outermost_atoms_Å": -2.45, "nearest_neighbours_Å": {"Rh": [1.67, 1.69, 1.69]}, "bader_charge_e": -0.1, "largest_move_of_a_film_atom_Å": 0.14, "strain_energy_of_the_film_without_its_guests_on_the_structures_mesh_eV": 0.33, "wavenumbers_cm-1": "1537 1610", "it_and_its_neighbours_Å": "H 0.00 0.00 -2.45; Rh 0.68 -0.68 -3.82; Rh 0.67 1.38 -1.75; Rh -1.38 -0.67 -1.75"}, "minima_on_its_two_sides_in_rev-vdW-DF2": {"outer": {"is": "shallow", "depth_Å": 1.63, "eV_against_the_top_on_the_structures_mesh": -0.37}, "inner": {"is": "deep", "depth_Å": 2.5, "eV_against_the_top_on_the_structures_mesh": -0.14}}}}, "run_times": ["rev-vdW-DF2 single points on a crystal at several volumes in VASP (1 atoms): 361 s on 16 vCPUs (AMD EPYC).", "RPBE single points on a crystal at several volumes in VASP (1 atoms): 28 s on 16 vCPUs (Intel Xeon).", "BEEF-vdW single points on a crystal at several volumes in VASP (1 atoms): 242 s on 16 vCPUs (Intel Xeon).", "r²SCAN+rVV10 single points on a crystal at several volumes in VASP (1 atoms): 82 s on 16 vCPUs (AMD EPYC).", "a search with the learned potential PET-MAD, 5 runs (48 to 49 atoms): 3 to 321 s each on 16 vCPUs (AMD EPYC, Intel Xeon).", "rev-vdW-DF2 relaxation of a slab in VASP, with the learned potential PET-MAD choosing the steps, 8 runs (48 to 49 atoms): 514 to 966 s each on 16 vCPUs (AMD EPYC, Intel Xeon).", "rev-vdW-DF2 single point on a slab in VASP, with Bader's charges by critic2, 7 runs (48 to 49 atoms): 631 to 1,428 s each on 16 vCPUs (AMD EPYC).", "RPBE, BEEF-vdW and r²SCAN+rVV10 single points on a slab in VASP, 6 runs (48 to 49 atoms): 3,224 to 6,024 s each on 16 vCPUs (AMD EPYC, Intel Xeon).", "rev-vdW-DF2 test for spin in VASP (48 atoms): 4,755 s on 16 vCPUs (AMD EPYC).", "rev-vdW-DF2 test for spin, force constants of a guest, and single point without it in VASP, 5 runs (49 atoms): 2,247 to 7,234 s each on 16 vCPUs (AMD EPYC, Intel Xeon).", "rev-vdW-DF2 band between two minima in VASP, with the learned potential PET-MAD choosing the steps (49 atoms): 8,514 s on 32 vCPUs (AMD EPYC).", "rev-vdW-DF2 search for a saddle in VASP, with the learned potential PET-MAD choosing the steps, 2 runs (49 atoms): 849 to 1,368 s each on 16 vCPUs (AMD EPYC, Intel Xeon).", "rev-vdW-DF2 relaxations from a saddle's two sides in VASP, with the learned potential PET-MAD choosing the steps (49 atoms): 3,042 s on 16 vCPUs (AMD EPYC).", "rev-vdW-DF2 relaxation of a molecule, and its single points in four functionals, in VASP (2 atoms): 132 s on 16 vCPUs (AMD EPYC)."]}